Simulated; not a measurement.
{"material": "amorphous Al₀.₉Sr₀.₁O₀.₈₈N₀.₃₈ on GaN", "family": "amorphous insulators on GaN and silicon carbide", "design": {"channel": "GaN", "host": "Al", "guest": "Sr", "share": 0.1, "nitrogen": 0.3}, "what": "one periodic stack of amorphous Al₀.₉Sr₀.₁O₀.₈₈N₀.₃₈ and GaN(0001), with two interfaces", "formula": "Al53Ga120Sr6H18N145O57", "method": "Quenched from the melt with the learned potential PET-MAD, and partly relaxed in r²SCAN with the channel's inner planes held. The barriers use this stack's line-up, HSE06 edges for the channel, and dielectric-dependent PBE0 edges for the vibrating glass. The channel is two mirrored halves, whose backs are capped with hydrogen and face each other across a gap.", "check_against_measurements": {"summary": "Barriers for holes were compared with 18 photoemission values from three groups, mostly of simple oxides on GaN. A change of insulator within one group's values was 0.63 eV off, against 1.03 eV for predicting no change, but among the metal oxides alone it was hardly better than predicting no change. Barriers for electrons failed the same check (1.6 eV off, no better than no change), and oxynitrides, the interface's own dipole and the other properties are unchecked.", "properties": {"barrier for holes": {"bar": "missed, with an error in a change of 0.63 eV, where 0.5 was allowed and predicting no change gives 1.03", "least_change_taken_as_resolved": "0.65 eV"}}, "failed": {"barrier for electrons": "an error in a change of 1.63 eV, against a bar of 0.50 and 1.60 for predicting no change"}}, "known_limit": "Against 12 measured cases on GaN and SiC, ten of this method's conduction edges were within about 0.8 eV, as often high as low. MgO's was about 3 eV too low, and that of an oxide of Al and Ti 1.5 eV too high. So a change in the barrier for electrons between insulators was no better than predicting none.", "caveats": ["By our own rule, a cell is partly crystallised if its cations' strongest Bragg peak is over half a perfect crystal's. Glassy ones have 0.15 to 0.4 of it, and some lie between.", "The hybrid's gaps of these glasses can miss those of real films by about 2 eV either way. Silica's is 9.9 eV against a measured 8.9 (Afanas'ev and Stesmans, 2000), and MgO's barriers on GaN are 2.3 eV for holes and 0.1 for electrons, against a measured 1.2 and 2.8 (Supardan and colleagues, 2019)."], "against_photoemission": "This very pair wasn't compared. In the check's Al₂O₃ on GaN, the insulator's conduction edge over the channel's valence edge is 0.13 eV above the median of 3 series of measurements (whose values span 0.8 eV), and the barrier for holes is within 0.1 eV of the median of 2 series of measurements (whose values span 0.8 eV). Nitrogen moves the valence edge, and this design may miss by another amount.", "quench_ps": 13.8, "partly_crystallised": false, "strongest_bragg_peak_of_the_cations": 0.265, "barriers_ev": {"electrons": 1.934, "holes": -0.014}, "r2scan_gap_at_one_k_point_ev": 1.11, "largest_force_left_ev_angstrom": 0.088, "structure_from_learned_potential": {"lattice_angstrom": [[9.567, 5.524, 0.0], [-9.567, 5.524, 0.0], [0.0, 0.0, 46.866]], "sites_fractional": [["Ga", 0.009, 0.5051, 0.5993], ["Ga", 0.1675, 0.8327, 0.5974], ["Ga", 0.0027, 0.9994, 0.5937], ["Ga", 0.1671, 0.333, 0.5993], ["Ga", 0.3376, 0.6707, 0.6012], ["Ga", 0.3306, 0.1708, 0.5967], ["Ga", 0.5011, 0.5003, 0.5991], ["Ga", 0.6704, 0.834, 0.6007], ["Ga", 0.501, 0.0143, 0.6008], ["Ga", 0.6764, 0.341, 0.5973], ["Ga", 0.8402, 0.6714, 0.5986], ["Ga", 0.8358, 0.1698, 0.5957], ["N", 0.1746, 0.6696, 0.5851], ["N", 0.3334, 0.0025, 0.5853], ["N", 0.1676, 0.1722, 0.5825], ["N", 0.3358, 0.5042, 0.5859], ["N", 0.5036, 0.8422, 0.5887], ["N", 0.5055, 0.3365, 0.5856], ["N", 0.6682, 0.668, 0.586], ["N", 0.8295, 0.9987, 0.5839], ["N", 0.6678, 0.1702, 0.5849], ["N", 0.8418, 0.5052, 0.5845], ["N", 0.0039, 0.8314, 0.5826], ["N", 0.0033, 0.3374, 0.5845], ["Ga", 0.1678, 0.6666, 0.5434], ["Ga", 0.3333, 0.9999, 0.5433], ["Ga", 0.167, 0.1682, 0.542], ["Ga", 0.3333, 0.5006, 0.5439], ["Ga", 0.5005, 0.8346, 0.5447], ["Ga", 0.501, 0.3343, 0.5433], ["Ga", 0.667, 0.6671, 0.5438], ["Ga", 0.8319, 0.9991, 0.5426], ["Ga", 0.6662, 0.1666, 0.543], ["Ga", 0.8352, 0.5011, 0.5431], ["Ga", 0.0004, 0.8321, 0.542], ["Ga", 0.0013, 0.3345, 0.543], ["N", 0.0, 0.5, 0.5296], ["N", 0.1667, 0.8333, 0.5296], ["N", 0.0, 0.0, 0.5296], ["N", 0.1667, 0.3333, 0.5296], ["N", 0.3333, 0.6667, 0.5296], ["N", 0.3333, 0.1667, 0.5296], ["N", 0.5, 0.5, 0.5296], ["N", 0.6667, 0.8333, 0.5296], ["N", 0.5, 0.0, 0.5296], ["N", 0.6667, 0.3333, 0.5296], ["N", 0.8333, 0.6667, 0.5296], ["N", 0.8333, 0.1667, 0.5296], ["Ga", 0.0, 0.5, 0.4878], ["Ga", 0.1667, 0.8333, 0.4878], ["Ga", 0.0, 0.0, 0.4878], ["Ga", 0.1667, 0.3333, 0.4878], ["Ga", 0.3333, 0.6667, 0.4878], ["Ga", 0.3333, 0.1667, 0.4878], ["Ga", 0.5, 0.5, 0.4878], ["Ga", 0.6667, 0.8333, 0.4878], ["Ga", 0.5, 0.0, 0.4878], ["Ga", 0.6667, 0.3333, 0.4878], ["Ga", 0.8333, 0.6667, 0.4878], ["Ga", 0.8333, 0.1667, 0.4878], ["N", 0.1667, 0.6667, 0.4742], ["N", 0.3333, 1.0, 0.4742], ["N", 0.1667, 0.1667, 0.4742], ["N", 0.3333, 0.5, 0.4742], ["N", 0.5, 0.8333, 0.4742], ["N", 0.5, 0.3333, 0.4742], ["N", 0.6667, 0.6667, 0.4742], ["N", 0.8333, 1.0, 0.4742], ["N", 0.6667, 0.1667, 0.4742], ["N", 0.8333, 0.5, 0.4742], ["N", 0.0, 0.8333, 0.4742], ["N", 1.0, 0.3333, 0.4742], ["Ga", 0.1667, 0.6667, 0.4324], ["Ga", 0.3333, 1.0, 0.4324], ["Ga", 0.1667, 0.1667, 0.4324], ["Ga", 0.3333, 0.5, 0.4324], ["Ga", 0.5, 0.8333, 0.4324], ["Ga", 0.5, 0.3333, 0.4324], ["Ga", 0.6667, 0.6667, 0.4324], ["Ga", 0.8333, 1.0, 0.4324], ["Ga", 0.6667, 0.1667, 0.4324], ["Ga", 0.8333, 0.5, 0.4324], ["Ga", 0.0, 0.8333, 0.4324], ["Ga", 1.0, 0.3333, 0.4324], ["N", 0.0, 0.5, 0.4188], ["N", 0.1667, 0.8333, 0.4188], ["N", 0.0, 0.0, 0.4188], ["N", 0.1667, 0.3333, 0.4188], ["N", 0.3333, 0.6667, 0.4188], ["N", 0.3333, 0.1667, 0.4188], ["N", 0.5, 0.5, 0.4188], ["N", 0.6667, 0.8333, 0.4188], ["N", 0.5, 0.0, 0.4188], ["N", 0.6667, 0.3333, 0.4188], ["N", 0.8333, 0.6667, 0.4188], ["N", 0.8333, 0.1667, 0.4188], ["Ga", 0.0, 0.5, 0.377], ["Ga", 0.1667, 0.8333, 0.377], ["Ga", 0.0, 0.0, 0.377], ["Ga", 0.1667, 0.3333, 0.377], ["Ga", 0.3333, 0.6667, 0.377], ["Ga", 0.3333, 0.1667, 0.377], ["Ga", 0.5, 0.5, 0.377], ["Ga", 0.6667, 0.8333, 0.377], ["Ga", 0.5, 0.0, 0.377], ["Ga", 0.6667, 0.3333, 0.377], ["Ga", 0.8333, 0.6667, 0.377], ["Ga", 0.8333, 0.1667, 0.377], ["N", 0.1667, 0.6667, 0.3633], ["N", 0.3333, 1.0, 0.3633], ["N", 0.1667, 0.1667, 0.3633], ["N", 0.3333, 0.5, 0.3633], ["N", 0.5, 0.8333, 0.3633], ["N", 0.5, 0.3333, 0.3633], ["N", 0.6667, 0.6667, 0.3633], ["N", 0.8333, 1.0, 0.3633], ["N", 0.6667, 0.1667, 0.3633], ["N", 0.8333, 0.5, 0.3633], ["N", 0.0, 0.8333, 0.3633], ["N", 1.0, 0.3333, 0.3633], ["H", 0.3333, 1.0, 0.3416], ["H", 0.1667, 0.1667, 0.3416], ["H", 0.3333, 0.5, 0.3416], ["H", 0.5, 0.8333, 0.3416], ["H", 0.6667, 0.6667, 0.3416], ["H", 0.6667, 0.1667, 0.3416], ["H", 0.8333, 0.5, 0.3416], ["H", 0.0, 0.8333, 0.3416], ["H", 1.0, 0.3333, 0.3416], ["Ga", 0.0022, 0.4982, 0.0001], ["Ga", 0.1664, 0.835, 0.0003], ["Ga", 0.0097, 0.0085, 0.0026], ["Ga", 0.1742, 0.3373, 0.9971], ["Ga", 0.3372, 0.678, 0.9983], ["Ga", 0.3384, 0.1713, 0.0019], ["Ga", 0.5025, 0.5026, 0.0067], ["Ga", 0.6693, 0.8432, 0.9972], ["Ga", 0.5029, 0.0084, 0.9949], ["Ga", 0.6747, 0.3376, 1.0], ["Ga", 0.8364, 0.668, 0.0013], ["Ga", 0.8398, 0.1672, 0.9987], ["N", 0.1669, 0.6683, 0.0133], ["N", 0.3347, 0.0015, 0.0132], ["N", 0.176, 0.1766, 0.0151], ["N", 0.3366, 0.5078, 0.0123], ["N", 0.5039, 0.8426, 0.0123], ["N", 0.5067, 0.3376, 0.0148], ["N", 0.6691, 0.6721, 0.0128], ["N", 0.8375, 0.003, 0.014], ["N", 0.6722, 0.1677, 0.012], ["N", 0.8375, 0.5032, 0.014], ["N", 0.0018, 0.8349, 0.0144], ["N", 0.0056, 0.3321, 0.0134], ["Ga", 0.1666, 0.6667, 0.0551], ["Ga", 0.3342, 0.9995, 0.055], ["Ga", 0.168, 0.1687, 0.056], ["Ga", 0.3312, 0.5007, 0.0554], ["Ga", 0.5009, 0.8354, 0.0541], ["Ga", 0.501, 0.3325, 0.0566], ["Ga", 0.6686, 0.6697, 0.0558], ["Ga", 0.8333, 0.0007, 0.0553], ["Ga", 0.6671, 0.1653, 0.0543], ["Ga", 0.8341, 0.5, 0.0556], ["Ga", 0.001, 0.8337, 0.0559], ["Ga", 0.0004, 0.3322, 0.0549], ["N", 0.0, 0.5, 0.0691], ["N", 0.1667, 0.8333, 0.0691], ["N", 0.0, 0.0, 0.0691], ["N", 0.1667, 0.3333, 0.0691], ["N", 0.3333, 0.6667, 0.0691], ["N", 0.3333, 0.1667, 0.0691], ["N", 0.5, 0.5, 0.0691], ["N", 0.6667, 0.8333, 0.0691], ["N", 0.5, 0.0, 0.0691], ["N", 0.6667, 0.3333, 0.0691], ["N", 0.8333, 0.6667, 0.0691], ["N", 0.8333, 0.1667, 0.0691], ["Ga", 0.0, 0.5, 0.1108], ["Ga", 0.1667, 0.8333, 0.1108], ["Ga", 0.0, 0.0, 0.1108], ["Ga", 0.1667, 0.3333, 0.1108], ["Ga", 0.3333, 0.6667, 0.1108], ["Ga", 0.3333, 0.1667, 0.1108], ["Ga", 0.5, 0.5, 0.1108], ["Ga", 0.6667, 0.8333, 0.1108], ["Ga", 0.5, 0.0, 0.1108], ["Ga", 0.6667, 0.3333, 0.1108], ["Ga", 0.8333, 0.6667, 0.1108], ["Ga", 0.8333, 0.1667, 0.1108], ["N", 0.1667, 0.6667, 0.1245], ["N", 0.3333, 1.0, 0.1245], ["N", 0.1667, 0.1667, 0.1245], ["N", 0.3333, 0.5, 0.1245], ["N", 0.5, 0.8333, 0.1245], ["N", 0.5, 0.3333, 0.1245], ["N", 0.6667, 0.6667, 0.1245], ["N", 0.8333, 1.0, 0.1245], ["N", 0.6667, 0.1667, 0.1245], ["N", 0.8333, 0.5, 0.1245], ["N", 0.0, 0.8333, 0.1245], ["N", 1.0, 0.3333, 0.1245], ["Ga", 0.1667, 0.6667, 0.1662], ["Ga", 0.3333, 1.0, 0.1662], ["Ga", 0.1667, 0.1667, 0.1662], ["Ga", 0.3333, 0.5, 0.1662], ["Ga", 0.5, 0.8333, 0.1662], ["Ga", 0.5, 0.3333, 0.1662], ["Ga", 0.6667, 0.6667, 0.1662], ["Ga", 0.8333, 1.0, 0.1662], ["Ga", 0.6667, 0.1667, 0.1662], ["Ga", 0.8333, 0.5, 0.1662], ["Ga", 0.0, 0.8333, 0.1662], ["Ga", 1.0, 0.3333, 0.1662], ["N", 0.0, 0.5, 0.1799], ["N", 0.1667, 0.8333, 0.1799], ["N", 0.0, 0.0, 0.1799], ["N", 0.1667, 0.3333, 0.1799], ["N", 0.3333, 0.6667, 0.1799], ["N", 0.3333, 0.1667, 0.1799], ["N", 0.5, 0.5, 0.1799], ["N", 0.6667, 0.8333, 0.1799], ["N", 0.5, 0.0, 0.1799], ["N", 0.6667, 0.3333, 0.1799], ["N", 0.8333, 0.6667, 0.1799], ["N", 0.8333, 0.1667, 0.1799], ["Ga", 0.0, 0.5, 0.2217], ["Ga", 0.1667, 0.8333, 0.2217], ["Ga", 0.0, 0.0, 0.2217], ["Ga", 0.1667, 0.3333, 0.2217], ["Ga", 0.3333, 0.6667, 0.2217], ["Ga", 0.3333, 0.1667, 0.2217], ["Ga", 0.5, 0.5, 0.2217], ["Ga", 0.6667, 0.8333, 0.2217], ["Ga", 0.5, 0.0, 0.2217], ["Ga", 0.6667, 0.3333, 0.2217], ["Ga", 0.8333, 0.6667, 0.2217], ["Ga", 0.8333, 0.1667, 0.2217], ["N", 0.1667, 0.6667, 0.2353], ["N", 0.3333, 1.0, 0.2353], ["N", 0.1667, 0.1667, 0.2353], ["N", 0.3333, 0.5, 0.2353], ["N", 0.5, 0.8333, 0.2353], ["N", 0.5, 0.3333, 0.2353], ["N", 0.6667, 0.6667, 0.2353], ["N", 0.8333, 1.0, 0.2353], ["N", 0.6667, 0.1667, 0.2353], ["N", 0.8333, 0.5, 0.2353], ["N", 0.0, 0.8333, 0.2353], ["N", 1.0, 0.3333, 0.2353], ["H", 0.3333, 1.0, 0.2571], ["H", 0.1667, 0.1667, 0.2571], ["H", 0.3333, 0.5, 0.2571], ["H", 0.5, 0.8333, 0.2571], ["H", 0.6667, 0.6667, 0.2571], ["H", 0.6667, 0.1667, 0.2571], ["H", 0.8333, 0.5, 0.2571], ["H", 0.0, 0.8333, 0.2571], ["H", 1.0, 0.3333, 0.2571], ["Al", 0.8656, 0.5192, 0.6517], ["N", 0.3395, 0.6708, 0.6449], ["Sr", 0.8304, 0.4589, 0.9245], ["O", 0.3989, 0.5727, 0.7867], ["O", 0.6113, 0.9756, 0.7416], ["Sr", 0.6182, 0.9918, 0.9153], ["O", 0.6224, 0.0881, 0.7988], ["O", 0.3293, 0.7081, 0.96], ["Al", 0.8419, 0.0113, 0.862], ["N", 0.7215, 0.5952, 0.8858], ["Al", 0.3001, 0.3786, 0.7868], ["Al", 0.2123, 0.9266, 0.7044], ["O", 0.2377, 0.5454, 0.7415], ["Al", 0.556, 0.4715, 0.9031], ["Sr", 0.8889, 0.5782, 0.7843], ["Al", 0.0035, 0.8477, 0.9477], ["Al", 0.0706, 0.7691, 0.8419], ["N", 0.1218, 0.9474, 0.7365], ["N", 0.3677, 0.4607, 0.6902], ["O", 0.1621, 0.5749, 0.8079], ["O", 0.8494, 0.1685, 0.6358], ["O", 0.1467, 0.717, 0.7586], ["Al", 0.2902, 0.3828, 0.7234], ["Al", 0.2782, 0.6469, 0.7783], ["O", 0.873, 0.3657, 0.8043], ["Al", 0.9633, 0.1745, 0.7068], ["O", 0.3797, 0.5853, 0.847], ["Al", 0.6234, 0.2227, 0.6609], ["O", 0.2208, 0.7459, 0.8534], ["N", 0.6422, 0.3437, 0.8433], ["Al", 0.179, 0.1369, 0.7501], ["O", 0.6949, 0.8781, 0.8809], ["Al", 0.028, 0.862, 0.6536], ["N", 0.0362, 0.0167, 0.9629], ["O", 0.8527, 0.4986, 0.689], ["Sr", 0.3159, 0.5505, 0.9224], ["Al", 0.6038, 0.231, 0.8753], ["N", 0.3615, 0.3129, 0.7515], ["N", 0.4214, 0.0794, 0.8715], ["O", 0.7229, 0.36, 0.6371], ["Al", 0.9347, 0.8695, 0.7213], ["O", 0.6328, 0.5775, 0.825], ["O", 0.1506, 0.8291, 0.9578], ["O", 0.922, 0.9055, 0.8608], ["O", 0.847, 0.6852, 0.961], ["O", 0.1157, 0.0853, 0.7854], ["O", 0.1639, 0.7223, 0.6952], ["O", 0.0869, 0.8279, 0.8062], ["Al", 0.9612, 0.288, 0.8808], ["N", 0.8596, 0.6747, 0.6387], ["Al", 0.4994, 0.4301, 0.6733], ["Al", 0.7141, 0.9979, 0.8095], ["Al", 0.5328, 0.2903, 0.7519], ["N", 0.1132, 0.2456, 0.7296], ["O", 0.8639, 0.2156, 0.7361], ["Al", 0.5389, 0.3922, 0.817], ["O", 0.6077, 0.8241, 0.816], ["O", 0.6851, 0.1846, 0.692], ["Al", 0.0434, 0.3483, 0.7508], ["O", 0.5286, 0.8701, 0.6934], ["Al", 0.3524, 0.1998, 0.8891], ["Al", 0.0723, 0.027, 0.8833], ["Al", 0.5028, 0.2052, 0.9455], ["N", 0.6846, 0.8395, 0.6445], ["O", 0.9137, 0.6156, 0.8399], ["Al", 0.3569, 0.091, 0.6622], ["Al", 0.8748, 0.996, 0.9465], ["Al", 0.2952, 0.8956, 0.8785], ["O", 0.9609, 0.3238, 0.6891], ["Sr", 0.5209, 0.7264, 0.7369], ["O", 0.8684, 0.1565, 0.9557], ["O", 0.1562, 0.8104, 0.638], ["O", 0.7665, 0.2325, 0.8846], ["Al", 0.8571, 0.0153, 0.6479], ["Al", 0.3179, 0.4877, 0.6544], ["Al", 0.1748, 0.6773, 0.6567], ["Al", 0.7619, 0.5565, 0.7121], ["N", 0.1736, 0.0094, 0.6749], ["O", 0.6846, 0.3937, 0.7287], ["Al", 0.2781, 0.3679, 0.8536], ["N", 0.161, 0.328, 0.6405], ["N", 0.0222, 0.5072, 0.6411], ["Al", 0.487, 0.9988, 0.7706], ["Al", 0.719, 0.7207, 0.9424], ["N", 0.8867, 0.8591, 0.9196], ["Al", 0.8299, 0.3446, 0.7118], ["N", 0.0965, 0.3185, 0.7865], ["O", 0.3324, 0.8262, 0.9087], ["O", 0.4129, 0.8119, 0.7702], ["N", 0.5368, 0.2923, 0.9087], ["N", 0.6092, 0.3466, 0.7866], ["Al", 0.1372, 0.1383, 0.6532], ["Al", 0.5454, 0.0339, 0.7114], ["Al", 0.9907, 0.1257, 0.7986], ["O", 0.9586, 0.1259, 0.8893], ["Al", 0.6915, 0.2731, 0.8092], ["O", 0.4984, 0.073, 0.6401], ["Sr", 0.282, 0.0823, 0.8238], ["O", 0.8642, 0.9851, 0.7224], ["O", 0.4992, 0.2708, 0.6731], ["Al", 0.5133, 0.8034, 0.6604], ["N", 0.3566, 0.3428, 0.8201], ["N", 0.4721, 0.0243, 0.955], ["N", 0.8765, 0.1138, 0.8299], ["O", 0.9765, 0.4643, 0.7366], ["O", 0.9018, 0.8204, 0.6839], ["O", 0.2058, 0.1748, 0.863], ["Al", 0.0141, 0.3301, 0.9467], ["Al", 0.7419, 0.5396, 0.8508], ["Al", 0.7913, 0.7852, 0.8857], ["O", 0.3881, 0.0033, 0.6934], ["O", 0.3364, 0.0037, 0.7813], ["O", 0.9808, 0.4559, 0.9624], ["O", 0.3029, 0.1733, 0.6349], ["N", 0.1756, 0.33, 0.9561], ["N", 0.1067, 0.3993, 0.8532], ["O", 0.3538, 0.2041, 0.9623], ["Al", 0.7845, 0.0418, 0.7472], ["O", 0.4781, 0.497, 0.639], ["Al", 0.3184, 0.8515, 0.9453], ["O", 0.5115, 0.124, 0.7413], ["Al", 0.1675, 0.8798, 0.7722], ["Al", 0.5138, 0.6463, 0.8203], ["Al", 0.1308, 0.6209, 0.7279], ["Al", 0.7531, 0.7213, 0.6614], ["Al", 0.1918, 0.1739, 0.9477], ["O", 0.0241, 0.3913, 0.9117], ["O", 0.202, 0.1064, 0.9134], ["O", 0.9805, 0.1128, 0.6743], ["Al", 0.9984, 0.3279, 0.6527], ["O", 0.1354, 0.8988, 0.8708], ["N", 0.9938, 0.9864, 0.6325], ["O", 0.8285, 0.0127, 0.7799], ["O", 0.3855, 0.3953, 0.8862], ["Al", 0.0299, 0.3824, 0.8161], ["O", 0.5583, 0.5747, 0.9326], ["O", 0.8304, 0.6985, 0.7355], ["N", 0.6984, 0.8607, 0.9577], ["O", 0.6566, 0.5781, 0.6853], ["Al", 0.225, 0.5932, 0.8442], ["O", 0.6591, 0.333, 0.9615]]}, "structure_after_r2scan": {"lattice_angstrom": [[9.567, 5.524, 0.0], [-9.567, 5.524, 0.0], [0.0, 0.0, 46.866]], "sites_fractional": [["Ga", 0.0046, 0.5, 0.6], ["Ga", 0.1637, 0.8283, 0.5981], ["Ga", 0.9989, 0.9948, 0.5943], ["Ga", 0.1623, 0.3277, 0.5997], ["Ga", 0.3329, 0.6656, 0.6018], ["Ga", 0.3266, 0.1659, 0.5972], ["Ga", 0.4965, 0.4956, 0.5995], ["Ga", 0.6661, 0.8289, 0.6011], ["Ga", 0.4968, 0.0094, 0.601], ["Ga", 0.6722, 0.3361, 0.5977], ["Ga", 0.8366, 0.6665, 0.5991], ["Ga", 0.8315, 0.1646, 0.5959], ["N", 0.1704, 0.6652, 0.5855], ["N", 0.3295, 0.998, 0.5854], ["N", 0.164, 0.1678, 0.5827], ["N", 0.3318, 0.4998, 0.5861], ["N", 0.4997, 0.8375, 0.5888], ["N", 0.5016, 0.3321, 0.5859], ["N", 0.6644, 0.6635, 0.5862], ["N", 0.8258, 0.9943, 0.5839], ["N", 0.664, 0.166, 0.585], ["N", 0.8378, 0.5003, 0.5847], ["N", 0.0008, 0.8271, 0.5829], ["N", 0.9991, 0.3328, 0.5846], ["Ga", 0.1673, 0.6661, 0.5437], ["Ga", 0.3327, 0.9993, 0.5435], ["Ga", 0.1666, 0.1679, 0.5423], ["Ga", 0.3327, 0.5001, 0.5441], ["Ga", 0.4999, 0.834, 0.5449], ["Ga", 0.5005, 0.3338, 0.5435], ["Ga", 0.6667, 0.6666, 0.544], ["Ga", 0.8315, 0.9987, 0.5427], ["Ga", 0.6657, 0.1663, 0.5432], ["Ga", 0.8348, 0.5007, 0.5434], ["Ga", 0.0002, 0.8317, 0.5423], ["Ga", 0.0009, 0.3342, 0.5433], ["N", 0.0, 0.5, 0.5296], ["N", 0.1667, 0.8333, 0.5296], ["N", 0.0, 0.0, 0.5296], ["N", 0.1667, 0.3333, 0.5296], ["N", 0.3333, 0.6667, 0.5296], ["N", 0.3333, 0.1667, 0.5296], ["N", 0.5, 0.5, 0.5296], ["N", 0.6667, 0.8333, 0.5296], ["N", 0.5, 0.0, 0.5296], ["N", 0.6667, 0.3333, 0.5296], ["N", 0.8333, 0.6667, 0.5296], ["N", 0.8333, 0.1667, 0.5296], ["Ga", 0.0, 0.5, 0.4878], ["Ga", 0.1667, 0.8333, 0.4878], ["Ga", 0.0, 0.0, 0.4878], ["Ga", 0.1667, 0.3333, 0.4878], ["Ga", 0.3333, 0.6667, 0.4878], ["Ga", 0.3333, 0.1667, 0.4878], ["Ga", 0.5, 0.5, 0.4878], ["Ga", 0.6667, 0.8333, 0.4878], ["Ga", 0.5, 0.0, 0.4878], ["Ga", 0.6667, 0.3333, 0.4878], ["Ga", 0.8333, 0.6667, 0.4878], ["Ga", 0.8333, 0.1667, 0.4878], ["N", 0.1667, 0.6667, 0.4742], ["N", 0.3333, 1.0, 0.4742], ["N", 0.1667, 0.1667, 0.4742], ["N", 0.3333, 0.5, 0.4742], ["N", 0.5, 0.8333, 0.4742], ["N", 0.5, 0.3333, 0.4742], ["N", 0.6667, 0.6667, 0.4742], ["N", 0.8333, 1.0, 0.4742], ["N", 0.6667, 0.1667, 0.4742], ["N", 0.8333, 0.5, 0.4742], ["N", 0.0, 0.8333, 0.4742], ["N", 1.0, 0.3333, 0.4742], ["Ga", 0.1667, 0.6667, 0.4324], ["Ga", 0.3333, 1.0, 0.4324], ["Ga", 0.1667, 0.1667, 0.4324], ["Ga", 0.3333, 0.5, 0.4324], ["Ga", 0.5, 0.8333, 0.4324], ["Ga", 0.5, 0.3333, 0.4324], ["Ga", 0.6667, 0.6667, 0.4324], ["Ga", 0.8333, 1.0, 0.4324], ["Ga", 0.6667, 0.1667, 0.4324], ["Ga", 0.8333, 0.5, 0.4324], ["Ga", 0.0, 0.8333, 0.4324], ["Ga", 1.0, 0.3333, 0.4324], ["N", 0.0, 0.5, 0.4188], ["N", 0.1667, 0.8333, 0.4188], ["N", 0.0, 0.0, 0.4188], ["N", 0.1667, 0.3333, 0.4188], ["N", 0.3333, 0.6667, 0.4188], ["N", 0.3333, 0.1667, 0.4188], ["N", 0.5, 0.5, 0.4188], ["N", 0.6667, 0.8333, 0.4188], ["N", 0.5, 0.0, 0.4188], ["N", 0.6667, 0.3333, 0.4188], ["N", 0.8333, 0.6667, 0.4188], ["N", 0.8333, 0.1667, 0.4188], ["Ga", 0.0, 0.5, 0.377], ["Ga", 0.1667, 0.8333, 0.377], ["Ga", 0.0, 0.0, 0.377], ["Ga", 0.1667, 0.3333, 0.377], ["Ga", 0.3333, 0.6667, 0.377], ["Ga", 0.3333, 0.1667, 0.377], ["Ga", 0.5, 0.5, 0.377], ["Ga", 0.6667, 0.8333, 0.377], ["Ga", 0.5, 0.0, 0.377], ["Ga", 0.6667, 0.3333, 0.377], ["Ga", 0.8333, 0.6667, 0.377], ["Ga", 0.8333, 0.1667, 0.377], ["N", 0.1667, 0.6667, 0.3633], ["N", 0.3333, 1.0, 0.3633], ["N", 0.1667, 0.1667, 0.3633], ["N", 0.3333, 0.5, 0.3633], ["N", 0.5, 0.8333, 0.3633], ["N", 0.5, 0.3333, 0.3633], ["N", 0.6667, 0.6667, 0.3633], ["N", 0.8333, 1.0, 0.3633], ["N", 0.6667, 0.1667, 0.3633], ["N", 0.8333, 0.5, 0.3633], ["N", 0.0, 0.8333, 0.3633], ["N", 1.0, 0.3333, 0.3633], ["H", 0.3333, 1.0, 0.3416], ["H", 0.1667, 0.1667, 0.3416], ["H", 0.3333, 0.5, 0.3416], ["H", 0.5, 0.8333, 0.3416], ["H", 0.6667, 0.6667, 0.3416], ["H", 0.6667, 0.1667, 0.3416], ["H", 0.8333, 0.5, 0.3416], ["H", 0.0, 0.8333, 0.3416], ["H", 1.0, 0.3333, 0.3416], ["Ga", 0.9989, 0.4957, 1.0], ["Ga", 0.1632, 0.8324, 0.0005], ["Ga", 0.0049, 0.0049, 0.0025], ["Ga", 0.1698, 0.3336, 0.9972], ["Ga", 0.3341, 0.6746, 0.9986], ["Ga", 0.3347, 0.1681, 0.0021], ["Ga", 0.4998, 0.4999, 0.0056], ["Ga", 0.6662, 0.8403, 0.9969], ["Ga", 0.4991, 0.0047, 0.995], ["Ga", 0.6711, 0.3342, 0.9998], ["Ga", 0.8333, 0.6654, 0.0014], ["Ga", 0.8362, 0.164, 0.9986], ["N", 0.1638, 0.6659, 0.0134], ["N", 0.3315, 0.9989, 0.0135], ["N", 0.1722, 0.1732, 0.0151], ["N", 0.3339, 0.5048, 0.0123], ["N", 0.5012, 0.8397, 0.0124], ["N", 0.5036, 0.3353, 0.0147], ["N", 0.6662, 0.6693, 0.0129], ["N", 0.8339, 0.0004, 0.0141], ["N", 0.669, 0.165, 0.0121], ["N", 0.8342, 0.5004, 0.014], ["N", 0.999, 0.8323, 0.0146], ["N", 0.0022, 0.3298, 0.0135], ["Ga", 0.166, 0.6664, 0.055], ["Ga", 0.3337, 0.9992, 0.055], ["Ga", 0.1675, 0.1683, 0.0558], ["Ga", 0.3311, 0.5004, 0.0551], ["Ga", 0.5007, 0.8353, 0.054], ["Ga", 0.5008, 0.3326, 0.0563], ["Ga", 0.6679, 0.6692, 0.0555], ["Ga", 0.8328, 0.0004, 0.0551], ["Ga", 0.6668, 0.165, 0.0542], ["Ga", 0.8337, 0.4996, 0.0554], ["Ga", 0.0007, 0.8335, 0.0558], ["Ga", 0.9999, 0.3318, 0.0548], ["N", 0.0, 0.5, 0.0691], ["N", 0.1667, 0.8333, 0.0691], ["N", 0.0, 0.0, 0.0691], ["N", 0.1667, 0.3333, 0.0691], ["N", 0.3333, 0.6667, 0.0691], ["N", 0.3333, 0.1667, 0.0691], ["N", 0.5, 0.5, 0.0691], ["N", 0.6667, 0.8333, 0.0691], ["N", 0.5, 0.0, 0.0691], ["N", 0.6667, 0.3333, 0.0691], ["N", 0.8333, 0.6667, 0.0691], ["N", 0.8333, 0.1667, 0.0691], ["Ga", 0.0, 0.5, 0.1108], ["Ga", 0.1667, 0.8333, 0.1108], ["Ga", 0.0, 0.0, 0.1108], ["Ga", 0.1667, 0.3333, 0.1108], ["Ga", 0.3333, 0.6667, 0.1108], ["Ga", 0.3333, 0.1667, 0.1108], ["Ga", 0.5, 0.5, 0.1108], ["Ga", 0.6667, 0.8333, 0.1108], ["Ga", 0.5, 0.0, 0.1108], ["Ga", 0.6667, 0.3333, 0.1108], ["Ga", 0.8333, 0.6667, 0.1108], ["Ga", 0.8333, 0.1667, 0.1108], ["N", 0.1667, 0.6667, 0.1245], ["N", 0.3333, 1.0, 0.1245], ["N", 0.1667, 0.1667, 0.1245], ["N", 0.3333, 0.5, 0.1245], ["N", 0.5, 0.8333, 0.1245], ["N", 0.5, 0.3333, 0.1245], ["N", 0.6667, 0.6667, 0.1245], ["N", 0.8333, 1.0, 0.1245], ["N", 0.6667, 0.1667, 0.1245], ["N", 0.8333, 0.5, 0.1245], ["N", 0.0, 0.8333, 0.1245], ["N", 1.0, 0.3333, 0.1245], ["Ga", 0.1667, 0.6667, 0.1662], ["Ga", 0.3333, 1.0, 0.1662], ["Ga", 0.1667, 0.1667, 0.1662], ["Ga", 0.3333, 0.5, 0.1662], ["Ga", 0.5, 0.8333, 0.1662], ["Ga", 0.5, 0.3333, 0.1662], ["Ga", 0.6667, 0.6667, 0.1662], ["Ga", 0.8333, 1.0, 0.1662], ["Ga", 0.6667, 0.1667, 0.1662], ["Ga", 0.8333, 0.5, 0.1662], ["Ga", 0.0, 0.8333, 0.1662], ["Ga", 1.0, 0.3333, 0.1662], ["N", 0.0, 0.5, 0.1799], ["N", 0.1667, 0.8333, 0.1799], ["N", 0.0, 0.0, 0.1799], ["N", 0.1667, 0.3333, 0.1799], ["N", 0.3333, 0.6667, 0.1799], ["N", 0.3333, 0.1667, 0.1799], ["N", 0.5, 0.5, 0.1799], ["N", 0.6667, 0.8333, 0.1799], ["N", 0.5, 0.0, 0.1799], ["N", 0.6667, 0.3333, 0.1799], ["N", 0.8333, 0.6667, 0.1799], ["N", 0.8333, 0.1667, 0.1799], ["Ga", 0.0, 0.5, 0.2217], ["Ga", 0.1667, 0.8333, 0.2217], ["Ga", 0.0, 0.0, 0.2217], ["Ga", 0.1667, 0.3333, 0.2217], ["Ga", 0.3333, 0.6667, 0.2217], ["Ga", 0.3333, 0.1667, 0.2217], ["Ga", 0.5, 0.5, 0.2217], ["Ga", 0.6667, 0.8333, 0.2217], ["Ga", 0.5, 0.0, 0.2217], ["Ga", 0.6667, 0.3333, 0.2217], ["Ga", 0.8333, 0.6667, 0.2217], ["Ga", 0.8333, 0.1667, 0.2217], ["N", 0.1667, 0.6667, 0.2353], ["N", 0.3333, 1.0, 0.2353], ["N", 0.1667, 0.1667, 0.2353], ["N", 0.3333, 0.5, 0.2353], ["N", 0.5, 0.8333, 0.2353], ["N", 0.5, 0.3333, 0.2353], ["N", 0.6667, 0.6667, 0.2353], ["N", 0.8333, 1.0, 0.2353], ["N", 0.6667, 0.1667, 0.2353], ["N", 0.8333, 0.5, 0.2353], ["N", 0.0, 0.8333, 0.2353], ["N", 1.0, 0.3333, 0.2353], ["H", 0.3333, 1.0, 0.2571], ["H", 0.1667, 0.1667, 0.2571], ["H", 0.3333, 0.5, 0.2571], ["H", 0.5, 0.8333, 0.2571], ["H", 0.6667, 0.6667, 0.2571], ["H", 0.6667, 0.1667, 0.2571], ["H", 0.8333, 0.5, 0.2571], ["H", 0.0, 0.8333, 0.2571], ["H", 1.0, 0.3333, 0.2571], ["Al", 0.8558, 0.5085, 0.6524], ["N", 0.3305, 0.6612, 0.6454], ["Sr", 0.8207, 0.4489, 0.9238], ["O", 0.3794, 0.5565, 0.7873], ["O", 0.5932, 0.9602, 0.7426], ["Sr", 0.6025, 0.9769, 0.9141], ["O", 0.6028, 0.0711, 0.7995], ["O", 0.3227, 0.7011, 0.9605], ["Al", 0.8294, 0.9973, 0.8621], ["N", 0.7055, 0.582, 0.887], ["Al", 0.2818, 0.3623, 0.7875], ["Al", 0.1986, 0.9153, 0.7053], ["O", 0.2136, 0.5299, 0.7429], ["Al", 0.5405, 0.4586, 0.9044], ["Sr", 0.8705, 0.5628, 0.7858], ["Al", 0.9979, 0.8419, 0.9474], ["Al", 0.0532, 0.7531, 0.8431], ["N", 0.104, 0.9319, 0.737], ["N", 0.3543, 0.4454, 0.6904], ["O", 0.1431, 0.5579, 0.8086], ["O", 0.8403, 0.1589, 0.6358], ["O", 0.1228, 0.7012, 0.7596], ["Al", 0.2762, 0.3598, 0.7231], ["Al", 0.2575, 0.6299, 0.7789], ["O", 0.8547, 0.3499, 0.8056], ["Al", 0.9474, 0.1609, 0.7073], ["O", 0.3619, 0.5702, 0.8479], ["Al", 0.612, 0.2114, 0.6612], ["O", 0.2025, 0.7283, 0.8545], ["N", 0.6239, 0.3287, 0.8439], ["Al", 0.1607, 0.1196, 0.7509], ["O", 0.6827, 0.8632, 0.8812], ["Al", 0.0186, 0.8531, 0.6543], ["N", 0.0282, 0.0097, 0.963], ["O", 0.8378, 0.485, 0.6895], ["Sr", 0.3052, 0.5445, 0.9217], ["Al", 0.5879, 0.2174, 0.8759], ["N", 0.3447, 0.2941, 0.7521], ["N", 0.4065, 0.0643, 0.8729], ["O", 0.7134, 0.3497, 0.6376], ["Al", 0.9174, 0.8546, 0.7219], ["O", 0.6149, 0.5617, 0.8258], ["O", 0.1449, 0.8238, 0.9586], ["O", 0.9103, 0.893, 0.8611], ["O", 0.842, 0.6804, 0.9614], ["O", 0.0953, 0.0654, 0.7859], ["O", 0.1477, 0.7085, 0.6959], ["O", 0.0697, 0.8121, 0.8076], ["Al", 0.9448, 0.2736, 0.8814], ["N", 0.8519, 0.6652, 0.6392], ["Al", 0.4878, 0.4178, 0.6734], ["Al", 0.6953, 0.9806, 0.8095], ["Al", 0.5161, 0.2738, 0.7525], ["N", 0.098, 0.2307, 0.73], ["O", 0.8477, 0.201, 0.7362], ["Al", 0.5213, 0.3764, 0.8173], ["O", 0.5888, 0.8063, 0.8158], ["O", 0.6699, 0.1706, 0.6925], ["Al", 0.032, 0.3374, 0.751], ["O", 0.5174, 0.8577, 0.694], ["Al", 0.3383, 0.186, 0.8897], ["Al", 0.058, 0.0093, 0.8846], ["Al", 0.4939, 0.1965, 0.9455], ["N", 0.6757, 0.8294, 0.6448], ["O", 0.8954, 0.6007, 0.8414], ["Al", 0.3444, 0.0778, 0.6626], ["Al", 0.8682, 0.9899, 0.9454], ["Al", 0.2804, 0.8801, 0.879], ["O", 0.9458, 0.311, 0.6895], ["Sr", 0.5035, 0.7103, 0.7392], ["O", 0.8636, 0.1509, 0.9565], ["O", 0.148, 0.8023, 0.6386], ["O", 0.7521, 0.2214, 0.8857], ["Al", 0.8475, 0.0055, 0.6483], ["Al", 0.3076, 0.4772, 0.6548], ["Al", 0.1653, 0.6683, 0.6575], ["Al", 0.7455, 0.5406, 0.7127], ["N", 0.1624, 0.0011, 0.6758], ["O", 0.6667, 0.3768, 0.7288], ["Al", 0.2609, 0.3522, 0.8544], ["N", 0.1509, 0.3178, 0.6408], ["N", 0.0135, 0.498, 0.6417], ["Al", 0.4676, 0.9826, 0.7711], ["Al", 0.712, 0.7118, 0.9423], ["N", 0.8807, 0.8499, 0.9194], ["Al", 0.8136, 0.3295, 0.7125], ["N", 0.0785, 0.3009, 0.787], ["O", 0.3195, 0.811, 0.9093], ["O", 0.3908, 0.7954, 0.7706], ["N", 0.5228, 0.2804, 0.9091], ["N", 0.5931, 0.3317, 0.7871], ["Al", 0.1275, 0.1287, 0.6539], ["Al", 0.5299, 0.0194, 0.712], ["Al", 0.9713, 0.1083, 0.7987], ["O", 0.9397, 0.1109, 0.8906], ["Al", 0.6731, 0.257, 0.8099], ["O", 0.4894, 0.062, 0.6402], ["Sr", 0.2653, 0.0673, 0.8246], ["O", 0.8473, 0.9708, 0.7225], ["O", 0.4866, 0.258, 0.6731], ["Al", 0.5046, 0.794, 0.661], ["N", 0.3388, 0.3271, 0.8209], ["N", 0.4642, 0.0162, 0.9553], ["N", 0.8579, 0.0963, 0.83], ["O", 0.9559, 0.4489, 0.7373], ["O", 0.8909, 0.8096, 0.6844], ["O", 0.1903, 0.1596, 0.8643], ["Al", 0.0067, 0.3238, 0.9468], ["Al", 0.7224, 0.5241, 0.8517], ["Al", 0.78, 0.7721, 0.8857], ["O", 0.3734, 0.9877, 0.6934], ["O", 0.3171, 0.9879, 0.782], ["O", 0.9738, 0.4502, 0.9625], ["O", 0.2907, 0.1587, 0.635], ["N", 0.1687, 0.324, 0.9564], ["N", 0.0893, 0.3818, 0.8538], ["O", 0.3465, 0.1974, 0.9628], ["Al", 0.767, 0.0274, 0.7473], ["O", 0.4677, 0.4863, 0.6392], ["Al", 0.3107, 0.8431, 0.9457], ["O", 0.4917, 0.1068, 0.7417], ["Al", 0.1476, 0.8645, 0.7732], ["Al", 0.4947, 0.6289, 0.8208], ["Al", 0.1091, 0.6064, 0.7289], ["Al", 0.7432, 0.7098, 0.6618], ["Al", 0.1844, 0.167, 0.948], ["O", 0.012, 0.3807, 0.9119], ["O", 0.1898, 0.0928, 0.9144], ["O", 0.97, 0.1041, 0.6747], ["Al", 0.9877, 0.3166, 0.6534], ["O", 0.119, 0.8811, 0.8727], ["N", 0.9844, 0.9772, 0.6329], ["O", 0.8094, 0.9954, 0.7799], ["O", 0.3687, 0.3824, 0.8877], ["Al", 0.0111, 0.364, 0.8166], ["O", 0.5485, 0.5627, 0.9346], ["O", 0.8112, 0.6832, 0.7358], ["N", 0.6933, 0.8541, 0.9574], ["O", 0.6443, 0.5663, 0.6855], ["Al", 0.2061, 0.5757, 0.8447], ["O", 0.6507, 0.3246, 0.9616]]}, "definitions": "The barrier for holes is the channel's valence edge less the insulator's, and that for electrons is the insulator's conduction edge less the channel's. By our own rule, the glass's valence edge passes over one filled level for every 20 anions, which in oxides usually puts it 0.2 to 0.7 eV under the highest, and with nitrogen can put it further. Its conduction edge passes over up to as many empty levels that are spread over fewer than ten atoms.", "run_times": ["r²SCAN and HSE06 on the channel's crystal (4 atoms): 11 s on 16 vCPUs (Intel Xeon).", "melt, quench and vibrations of the glass with PET-MAD, 6 runs (131 atoms): 1,914 to 2,670 s each on 4 vCPUs (AMD EPYC).", "r²SCAN relaxation of the glass in the DFT code, 6 runs (131 atoms): 128 to 364 s each on 16 vCPUs (Intel Xeon).", "levels of the glass in the DFT code, once with HSE06 and twice with dielectric-dependent PBE0, 6 runs (131 atoms): 288 to 457 s each on 16 vCPUs (Intel Xeon).", "melt and quench of the insulator on the channel with PET-MAD, 10 runs (309 atoms): 590 to 2,014 s each on 16 vCPUs (AMD EPYC, Intel Xeon).", "r²SCAN relaxation of the stack in the DFT code, 10 runs (399 atoms): 454 to 1,066 s each on 16 vCPUs (Intel Xeon)."]}